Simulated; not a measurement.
{"formula": "Ni3(BO3)2", "space_group": "Pnnm", "property": "infrared spectrum", "method": {"name": "r²SCAN+U (U = 2.4 eV on Ni), from the harmonic vibrations at Γ and the Born charges, with those charges from Berry phases, and with the electronic permittivity in HSE06", "program": "dft", "known_error": "In our tests of r²SCAN on 200 measured infrared and Raman lines of 41 crystals, half of the frequencies were within 1.6% and nine in ten within 7%, soft ones worst, but no intensity was compared with a measurement; none of those tests was on a magnet."}, "notes": ["In our tests HSE06's electronic permittivity was 5% below the measured one in MnO, and 7 to 25% below PBEsol+U's in four oxides.", "By symmetry, the optical modes are 8Ag + 8B1g + 7B2g + 7B3g, seen in Raman spectra alone; 6B1u + 10B2u + 10B3u, seen in infrared spectra alone; and 7Au, seen in neither.", "The magnetic order has less symmetry than the atoms, and the modes are averaged over its domains, so any splitting that it causes is left out.", "The lines are at their harmonic, transverse frequencies. Stability away from Γ wasn't calculated. Intensities are areas, averaged over directions and for a mole of the formula as it's written. A relative one has the largest as 100, and is null where symmetry forbids the line. Brackets give the direction of the field that is absorbed. Only the main shares of the kinetic energy are given. A line with no motion named may still stretch bonds.", "The remaining notes are on the crystal's structure and ground state.", "In our tests on oxides of divalent Mn or Ni, the gap in r²SCAN with a U was mostly too narrow, by up to 1.8 eV.", "r²SCAN+U can choose the wrong magnetic order, or give one to a crystal that really has none."], "values": {"infrared_active_lines": 26, "strongest_line_cm-1": 1261, "its_intensity_km_per_mol": 2654, "total_intensity_km_per_mol": 7674, "highest_polar_longitudinal_frequency_cm-1": 1405, "lines": [{"frequency_cm-1": 130, "symmetry": "B3u (∥ a)", "relative_intensity": 0, "raman_active": false, "kinetic_energy": "Ni 57%, O 36%"}, {"frequency_cm-1": 148, "symmetry": "B2u (∥ b)", "relative_intensity": 0, "raman_active": false, "kinetic_energy": "Ni 58%, O 33%"}, {"frequency_cm-1": 150, "symmetry": "B2g", "relative_intensity": null, "raman_active": true, "kinetic_energy": "Ni 77%, O 22%"}, {"frequency_cm-1": 158, "symmetry": "B3g", "relative_intensity": null, "raman_active": true, "kinetic_energy": "Ni 90%"}, {"frequency_cm-1": 160, "symmetry": "Au", "relative_intensity": null, "raman_active": false, "kinetic_energy": "Ni 87%"}, {"frequency_cm-1": 190, "symmetry": "B2g", "relative_intensity": null, "raman_active": true, "kinetic_energy": "Ni 76%, O 18%"}, {"frequency_cm-1": 202, "symmetry": "B2u (∥ b)", "relative_intensity": 0, "raman_active": false, "kinetic_energy": "Ni 99%"}, {"frequency_cm-1": 203, "symmetry": "B3g", "relative_intensity": null, "raman_active": true, "kinetic_energy": "Ni 88%"}, {"frequency_cm-1": 204, "symmetry": "B1u (∥ c)", "relative_intensity": 0, "raman_active": false, "kinetic_energy": "Ni 89%"}, {"frequency_cm-1": 207, "symmetry": "B3u (∥ a)", "relative_intensity": 0, "raman_active": false, "kinetic_energy": "Ni 88%"}, {"frequency_cm-1": 208, "symmetry": "Au", "relative_intensity": null, "raman_active": false, "kinetic_energy": "Ni 93%"}, {"frequency_cm-1": 228, "symmetry": "B2g", "relative_intensity": null, "raman_active": true, "kinetic_energy": "O 59%, Ni 31%", "motion": "shifts BO₃ groups"}, {"frequency_cm-1": 238, "symmetry": "Ag", "relative_intensity": null, "raman_active": true, "kinetic_energy": "Ni 86%"}, {"frequency_cm-1": 241, "symmetry": "B3u (∥ a)", "relative_intensity": 0, "raman_active": false, "kinetic_energy": "Ni 76%, O 18%", "motion": "stretches Ni–O"}, {"frequency_cm-1": 252, "symmetry": "B2u (∥ b)", "relative_intensity": 3, "raman_active": false, "kinetic_energy": "Ni 89%"}, {"frequency_cm-1": 276, "symmetry": "Ag", "relative_intensity": null, "raman_active": true, "kinetic_energy": "O 79%", "motion": "shifts BO₃ groups"}, {"frequency_cm-1": 281, "symmetry": "B1g", "relative_intensity": null, "raman_active": true, "kinetic_energy": "Ni 88%"}, {"frequency_cm-1": 281, "symmetry": "B3g", "relative_intensity": null, "raman_active": true, "kinetic_energy": "O 83%", "motion": "stretches Ni–O"}, {"frequency_cm-1": 311, "symmetry": "B1g", "relative_intensity": null, "raman_active": true, "kinetic_energy": "O 84%", "motion": "shifts BO₃ groups"}, {"frequency_cm-1": 315, "symmetry": "Au", "relative_intensity": null, "raman_active": false, "kinetic_energy": "O 88%", "motion": "turns BO₃ groups"}, {"frequency_cm-1": 320, "symmetry": "B2g", "relative_intensity": null, "raman_active": true, "kinetic_energy": "O 90%", "motion": "turns BO₃ groups"}, {"frequency_cm-1": 324, "symmetry": "B2u (∥ b)", "relative_intensity": 16, "raman_active": false, "kinetic_energy": "O 47%, Ni 39%", "motion": "shifts BO₃ groups"}, {"frequency_cm-1": 332, "symmetry": "B3g", "relative_intensity": null, "raman_active": true, "kinetic_energy": "O 89%", "motion": "turns BO₃ groups"}, {"frequency_cm-1": 334, "symmetry": "B1u (∥ c)", "relative_intensity": 19, "raman_active": false, "kinetic_energy": "O 48%, Ni 42%", "motion": "stretches Ni–O"}, {"frequency_cm-1": 343, "symmetry": "B3u (∥ a)", "relative_intensity": 5, "raman_active": false, "kinetic_energy": "Ni 58%, O 35%", "motion": "stretches Ni–O"}, {"frequency_cm-1": 344, "symmetry": "B1u (∥ c)", "relative_intensity": 0, "raman_active": false, "kinetic_energy": "O 93%", "motion": "turns BO₃ groups"}, {"frequency_cm-1": 350, "symmetry": "Ag", "relative_intensity": null, "raman_active": true, "kinetic_energy": "O 91%", "motion": "turns BO₃ groups"}, {"frequency_cm-1": 358, "symmetry": "Au", "relative_intensity": null, "raman_active": false, "kinetic_energy": "O 75%, B 16%", "motion": "shifts BO₃ groups"}, {"frequency_cm-1": 370, "symmetry": "B3u (∥ a)", "relative_intensity": 21, "raman_active": false, "kinetic_energy": "Ni 49%, O 45%", "motion": "stretches Ni–O"}, {"frequency_cm-1": 371, "symmetry": "B1g", "relative_intensity": null, "raman_active": true, "kinetic_energy": "O 87%", "motion": "turns BO₃ groups"}, {"frequency_cm-1": 373, "symmetry": "B2u (∥ b)", "relative_intensity": 2, "raman_active": false, "kinetic_energy": "Ni 48%, O 46%", "motion": "stretches Ni–O"}, {"frequency_cm-1": 395, "symmetry": "B3g", "relative_intensity": null, "raman_active": true, "kinetic_energy": "O 86%", "motion": "turns BO₃ groups"}, {"frequency_cm-1": 396, "symmetry": "B2u (∥ b)", "relative_intensity": 2, "raman_active": false, "kinetic_energy": "O 94%", "motion": "turns BO₃ groups"}, {"frequency_cm-1": 404, "symmetry": "Ag", "relative_intensity": null, "raman_active": true, "kinetic_energy": "O 75%, B 21%", "motion": "shifts BO₃ groups"}, {"frequency_cm-1": 415, "symmetry": "B2g", "relative_intensity": null, "raman_active": true, "kinetic_energy": "O 90%", "motion": "turns BO₃ groups"}, {"frequency_cm-1": 417, "symmetry": "B1g", "relative_intensity": null, "raman_active": true, "kinetic_energy": "O 74%, B 26%", "motion": "shifts BO₃ groups"}, {"frequency_cm-1": 418, "symmetry": "B3u (∥ a)", "relative_intensity": 0, "raman_active": false, "kinetic_energy": "O 87%", "motion": "turns BO₃ groups"}, {"frequency_cm-1": 449, "symmetry": "Au", "relative_intensity": null, "raman_active": false, "kinetic_energy": "O 92%", "motion": "turns BO₃ groups"}, {"frequency_cm-1": 509, "symmetry": "B1u (∥ c)", "relative_intensity": 0, "raman_active": false, "kinetic_energy": "O 98%", "motion": "turns BO₃ groups"}, {"frequency_cm-1": 556, "symmetry": "B3g", "relative_intensity": null, "raman_active": true, "kinetic_energy": "O 96%", "motion": "bends BO₃ groups"}, {"frequency_cm-1": 585, "symmetry": "B2g", "relative_intensity": null, "raman_active": true, "kinetic_energy": "O 93%", "motion": "bends BO₃ groups"}, {"frequency_cm-1": 586, "symmetry": "Au", "relative_intensity": null, "raman_active": false, "kinetic_energy": "O 96%", "motion": "bends BO₃ groups"}, {"frequency_cm-1": 602, "symmetry": "B1u (∥ c)", "relative_intensity": 2, "raman_active": false, "kinetic_energy": "O 94%", "motion": "bends BO₃ groups"}, {"frequency_cm-1": 618, "symmetry": "B2u (∥ b)", "relative_intensity": 17, "raman_active": false, "kinetic_energy": "O 53%, B 47%", "motion": "bends BO₃ groups"}, {"frequency_cm-1": 619, "symmetry": "B3u (∥ a)", "relative_intensity": 0, "raman_active": false, "kinetic_energy": "O 55%, B 45%", "motion": "bends BO₃ groups"}, {"frequency_cm-1": 678, "symmetry": "Ag", "relative_intensity": null, "raman_active": true, "kinetic_energy": "O 90%", "motion": "bends BO₃ groups"}, {"frequency_cm-1": 686, "symmetry": "B1g", "relative_intensity": null, "raman_active": true, "kinetic_energy": "O 89%", "motion": "bends BO₃ groups"}, {"frequency_cm-1": 688, "symmetry": "B3u (∥ a)", "relative_intensity": 6, "raman_active": false, "kinetic_energy": "O 59%, B 41%", "motion": "bends BO₃ groups"}, {"frequency_cm-1": 693, "symmetry": "B2u (∥ b)", "relative_intensity": 14, "raman_active": false, "kinetic_energy": "O 61%, B 38%", "motion": "bends BO₃ groups"}, {"frequency_cm-1": 765, "symmetry": "Ag", "relative_intensity": null, "raman_active": true, "kinetic_energy": "B 71%, O 29%", "motion": "bends BO₃ groups"}, {"frequency_cm-1": 766, "symmetry": "B1g", "relative_intensity": null, "raman_active": true, "kinetic_energy": "B 68%, O 32%", "motion": "bends BO₃ groups"}, {"frequency_cm-1": 898, "symmetry": "B3u (∥ a)", "relative_intensity": 0, "raman_active": false, "kinetic_energy": "O 100%", "motion": "stretches B–O symmetrically"}, {"frequency_cm-1": 900, "symmetry": "B2u (∥ b)", "relative_intensity": 0, "raman_active": false, "kinetic_energy": "O 100%", "motion": "stretches B–O symmetrically"}, {"frequency_cm-1": 917, "symmetry": "Ag", "relative_intensity": null, "raman_active": true, "kinetic_energy": "O 99%", "motion": "stretches B–O symmetrically"}, {"frequency_cm-1": 919, "symmetry": "B1g", "relative_intensity": null, "raman_active": true, "kinetic_energy": "O 99%", "motion": "stretches B–O symmetrically"}, {"frequency_cm-1": 1148, "symmetry": "B2g", "relative_intensity": null, "raman_active": true, "kinetic_energy": "B 72%, O 28%", "motion": "stretches B–O antisymmetrically"}, {"frequency_cm-1": 1164, "symmetry": "B3g", "relative_intensity": null, "raman_active": true, "kinetic_energy": "B 72%, O 28%", "motion": "stretches B–O antisymmetrically"}, {"frequency_cm-1": 1167, "symmetry": "B1u (∥ c)", "relative_intensity": 72, "raman_active": false, "kinetic_energy": "B 74%, O 26%", "motion": "stretches B–O antisymmetrically"}, {"frequency_cm-1": 1256, "symmetry": "Ag", "relative_intensity": null, "raman_active": true, "kinetic_energy": "B 75%, O 25%", "motion": "stretches B–O antisymmetrically"}, {"frequency_cm-1": 1261, "symmetry": "B3u (∥ a)", "relative_intensity": 100, "raman_active": false, "kinetic_energy": "B 76%, O 23%", "motion": "stretches B–O antisymmetrically"}, {"frequency_cm-1": 1271, "symmetry": "Au", "relative_intensity": null, "raman_active": false, "kinetic_energy": "B 70%, O 29%", "motion": "stretches B–O antisymmetrically"}, {"frequency_cm-1": 1272, "symmetry": "B2u (∥ b)", "relative_intensity": 9, "raman_active": false, "kinetic_energy": "B 77%, O 23%", "motion": "stretches B–O antisymmetrically"}, {"frequency_cm-1": 1277, "symmetry": "B1g", "relative_intensity": null, "raman_active": true, "kinetic_energy": "B 74%, O 26%", "motion": "stretches B–O antisymmetrically"}]}, "structure": {"cell": {"a": 4.467, "b": 5.408, "c": 8.311}, "sites": [["Ni", "2a", 0, 0, 0], ["Ni", "4f", 0, 0.5, 0.1837], ["B", "4g", 0.4577, 0.254, 0], ["O", "4g", 0.2469, 0.6762, 0], ["O", "8h", 0.2007, 0.7019, 0.3598]], "relaxed_in": "r²SCAN+U (U = 2.4 eV on Ni)", "starting_structure": "a measured one from the Crystallography Open Database"}, "ground_state": {"method": "r²SCAN+U", "program": "dft", "energy_above_hull_meV_per_atom": 0, "magnetic_order": "antiferromagnetic"}, "notes_on_the_results": {"notes": ["The Born charges, as means over directions and each element's atoms, are 2.12 for Ni, 2.28 for B and −1.82 for O."]}, "run_times": {"this_property": ["r²SCAN+U finite-difference Γ-point phonons with their ground state (44 atoms, 24 k-points, spin-polarised): 57 min on 16 vCPUs (AMD EPYC).", "r²SCAN+U single point with Berry-phase polarisation, 34 runs (44 atoms, 45 k-points, spin-polarised): 99 s to 5.5 min each on 16 vCPUs (AMD EPYC), summing to 2.6 h.", "HSE06 single point (44 atoms, 9 k-points, spin-polarised): 37 s on 16 vCPUs (AMD EPYC).", "HSE06 DFPT permittivity and Born charges with their ground state (44 atoms, 9 k-points, spin-polarised): 21 min on 32 vCPUs (AMD EPYC).", "Together these used 67 vCPU-hours."]}}